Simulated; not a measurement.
{"formula": "MgGeN2", "space_group": "Cm", "property": "point defect", "of": {"defect": "C on N's site", "site": ["N", "2a", 0.2004, 0, 0.0944]}, "method": {"name": "r²SCAN supercell at one k-point, searched from several starting structures in PBEsol, corrected for its size, and set against HSE06's band edges", "program": "VASP 6.6.1, with our DFT code for the band edges and the permittivity, and pydefect 0.10.1 for the correction", "known_error": "Twenty-four acceptors' levels were 0.26 eV from measured ones on average, and mostly too deep; formation energies were 0.5 eV off for Schottky and Frenkel pairs, nearly all in halides, and a like calculation of neutral oxygen vacancies was 0.8 eV off."}, "notes": ["The remaining notes are on the crystal's structure and ground state.", "The gap in r²SCAN is typically 20 to 30% too narrow, by our tests."], "caution": "Some of these results are doubtful; see the notes after them.", "structure": {"cell": {"a": 10.547, "b": 3.149, "c": 5.738, "beta": 98.56}, "sites": [["Mg", "2a", 0, 0, 0], ["Mg", "2a", 0.2491, 0, 0.7536], ["Ge", "2a", 0.4955, 0, 0.5144], ["Ge", "2a", 0.7463, 0, 0.2661], ["N", "2a", 0.2004, 0, 0.0944], ["N", "2a", 0.4428, 0, 0.7956], ["N", "2a", 0.6728, 0, 0.5405], ["N", "2a", 0.9296, 0, 0.3325]], "relaxed_in": "r²SCAN", "starting_structure": "a calculated one from the Alexandria database"}, "values": {"host_band_gap_eV": 2.76, "stable_charges": [0, -1], "transition_levels": [{"charges": "0/-1", "above_valence_band_eV": 1.23, "below_conduction_band_eV": 1.53}], "formation_energy_with_fermi_level_at_valence_band_top_eV": {"+2": 3.94, "0": 3.15, "-1": 4.38}, "formation_energy_with_fermi_level_in_mid_gap_eV": 3.0, "growth_for_these_energies": {"chemical_potentials_from_elements_at_0_K_eV": {"C": -0.47, "N": -0.75}, "in_equilibrium_with": ["elemental Ge", "solid Mg₃N₂ from the Materials Project", "solid MgCN₂ from the Materials Project"]}, "unpaired_electrons": {"0": 1, "-1": 0}, "capture_of_a_carrier": {"charge_before": 0, "captures": "electron", "zero_phonon_line_eV": 1.53, "relaxation_energy_eV": 0.62, "mean_phonon_energy_meV": 65, "huang_rhys_factor": 9.7, "classical_barrier_to_nonradiative_capture_eV": 0.33, "emission_peak_if_radiative_eV": 0.9, "emission_width_at_300_K_eV": 0.51}}, "ground_state": {"method": "r²SCAN", "program": "our DFT code", "energy_above_hull_meV_per_atom": 99, "magnetic_order": "none"}, "notes_on_the_results": {"notes": ["Charges from +3 to −1 were calculated, in a supercell of 80 atoms whose images lie 10.5 Å apart. There, at one mean-value k-point, away from Γ, VASP relaxed 18 defect structures with PBEsol, and then, with r²SCAN, the best at each charge that the defect held. A relaxation stops, often at its first step in the second functional, once it is predicted to gain under 4 meV more in the first or 8 meV in the second, and that gain is counted. One that runs out of steps may have up to 50 meV left. The size correction (after Kumagai and Oba) uses a static permittivity of 7.8 to 10.1 by axis. Of three sites it is on the one that is lowest at a charge of −1, by 0.33 and 1.37 eV in PBEsol. Its other charges were started only there, and on another site its levels may differ. Of the four sites that N has, only three were calculated.", "Aligned by the mean electrostatic potential, HSE06's valence-band top lies 0.62 eV below r²SCAN's, and its conduction-band bottom 0.19 eV above r²SCAN's, whose gap is 1.94 eV with the supercell's settings. Unless it is said below, a deep level stays put while those edges move, so its depth changes by that edge's shift.", "No positive state was found to be stable in the gap (though the crossing (+2/0) lies only 0.39 eV inside the valence band).", "At a charge of −1, it has 2 Ge at 1.88 Å and 2 Mg at 2.10 Å, where N had 2 Ge at 1.88 Å and 2 Mg at 2.10 Å. At a charge of 0, with one unpaired electron and 63% of the atoms' spin on one C, it has 2 Ge at 1.93 Å and 2 Mg at 2.15 to 2.21 Å, where N had 2 Ge at 1.88 Å and 2 Mg at 2.10 Å.", "By these energies the crystal can't form from N₂ at 1000 K and 1 bar (−1.03 eV for N), so the growth that needs the least of that gas is taken, whether or not it is the best.", "At a charge of 0 the defect can capture an electron from the conduction-band bottom, which frees 1.53 eV. The atoms then move, by 1.4 amu^½ Å in mass-weighted distance, and give 0.62 eV to phonons, so the emission peaks at 0.90 eV. Of that relaxation, 0.19 eV is the correction for the cell's size, mostly for the ions' polarisation beyond it. The motion and its forces are only those within the cell. By the forces that set off that motion, the phonons' mean energy is 65 meV, and so the Huang–Rhys factor is 9.7. That makes the band 0.47 eV wide at half its height in the cold, and 0.51 eV at 300 K. The two states' parabolas cross 0.33 eV up, which is the classical barrier to capture without light. Any error in HSE06's gap passes into these energies. Stiff modes rule the phonons' mean energy, so the Huang–Rhys factor is a lower bound. In our tests in GaN, this method's emission peaks were 0.15 to 0.9 eV too low.", "With the Fermi level at the valence-band top, the formation energy is 4.33 eV at a charge of +3 and 4.26 eV at +1. By these runs those charges are never stable, and in a larger cell the defect may not keep them.", "Only the nearest neighbours are listed, so longer bonds may be left out. HSE06 often makes so wide a gap too narrow, by a few tenths of an eV or, in the widest, by over 2 eV, so levels may lie further from one edge or both than is given, and one just inside the true gap may be missed. The edges' error also passes into the formation energies of charged states, and of those with a shallow or localised carrier.", "The remaining notes are on the crystal's structure and ground state.", "The crystal lies 99 meV per atom above another structure of this formula, one from the Materials Project in space group Pna2_1."]}, "run_times": {"this_property": ["Our DFT code, r²SCAN single point (8 atoms, 96 k-points): 9 s on 4 vCPUs (Intel Xeon).", "Our DFT code, HSE06 single point with band energies (8 atoms, 96 k-points, bands at 2 k-points): 14 min on 16 vCPUs (Intel Xeon).", "Our DFT code, r²SCAN single point with band energies (8 atoms, 225 k-points, bands at 4 k-points): 12 s on 4 vCPUs (Intel Xeon).", "Our DFT code, r²SCAN DFPT Γ-point phonons, permittivity and Born charges with their ground state (8 atoms, 160 k-points, further k-points of its own for the field's response): 42 s on 16 vCPUs (Intel Xeon).", "pydefect, finite-size charge corrections, 21 runs: 2 to 3 s each on 4 vCPUs (AMD EPYC), summing to 43 s.", "Its runs, timed or not, include those on the perfect crystal, and any on an element, but not those behind its hull of competing phases."]}}